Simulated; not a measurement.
{"material": "amorphous B₀.₅Ga₀.₅O₁.₀₉N₀.₂₇ on 4H-SiC", "family": "amorphous insulators on GaN and silicon carbide", "design": {"channel": "4H-SiC", "host": "Ga", "guest": "B", "share": 0.5, "nitrogen": 0.2}, "what": "one cell of amorphous B₀.₅Ga₀.₅O₁.₀₉N₀.₂₇", "formula": "Ga28B28N16O60", "method": "Quenched from the melt with the learned potential PET-MAD, which also gave the vibrations, and relaxed with its cell in r²SCAN (our DFT code). The gap with vibrations is from one snapshot, so its difference from the gap at rest is noisy. A gap is at Γ. It passes over one filled level for every 20 anions, and up to as many empty ones that are spread over fewer than ten atoms. The optical permittivity is from r²SCAN in VASP.", "check_against_measurements": {"summary": "Barriers for holes were compared with 18 photoemission values from three groups, mostly of simple oxides on GaN. A change of insulator within one group's values was 0.63 eV off, against 1.03 eV for predicting no change, but among the metal oxides alone it was hardly better than predicting no change. Barriers for electrons failed the same check (1.6 eV off, no better than no change), and oxynitrides, the interface's own dipole and the other properties are unchecked.", "properties": {"barrier for holes": {"bar": "missed, with an error in a change of 0.63 eV, where 0.5 was allowed and predicting no change gives 1.03", "least_change_taken_as_resolved": "0.65 eV"}}, "failed": {"barrier for electrons": "an error in a change of 1.63 eV, against a bar of 0.50 and 1.60 for predicting no change"}}, "known_limit": "Against 12 measured cases on GaN and SiC, ten of this method's conduction edges were within about 0.8 eV, as often high as low. MgO's was about 3 eV too low, and that of an oxide of Al and Ti 1.5 eV too high. So a change in the barrier for electrons between insulators was no better than predicting none.", "caveats": ["By our own rule, a cell is partly crystallised if its cations' strongest Bragg peak is over half a perfect crystal's. Glassy ones have 0.15 to 0.4 of it, and some lie between.", "The hybrid's gaps of these glasses can miss those of real films by about 2 eV either way. Silica's is 9.9 eV against a measured 8.9 (Afanas'ev and Stesmans, 2000), and MgO's barriers on GaN are 2.3 eV for holes and 0.1 for electrons, against a measured 1.2 and 2.8 (Supardan and colleagues, 2019)."], "quench_ps": 14.7, "partly_crystallised": false, "density_g_cm3": 3.408, "optical_permittivity_zz": 2.986, "gap_ev": {"r2scan": 3.126, "hse06": 4.153, "dielectric_dependent_pbe0": 5.679, "dielectric_dependent_pbe0_with_vibrations": 5.338}, "cations": {"B": {"anions_around": 2.929, "median_bond_angstrom": 1.383}, "Ga": {"anions_around": 4.036, "median_bond_angstrom": 1.873}}, "largest_force_left_ev_angstrom": 0.045, "structure_from_learned_potential": {"lattice_angstrom": [[11.911, 0.0, 0.0], [0.0, 11.911, 0.0], [0.0, 0.0, 11.911]], "sites_fractional": [["Ga", 0.7651, 0.1557, 0.9655], ["O", 0.3053, 0.9475, 0.3513], ["Ga", 0.618, 0.268, 0.4291], ["Ga", 0.0108, 0.6998, 0.1264], ["O", 0.981, 0.6039, 0.2472], ["O", 0.0404, 0.3834, 0.8321], ["B", 0.6791, 0.6342, 0.6213], ["O", 0.0076, 0.5815, 0.8425], ["N", 0.1114, 0.663, 0.0053], ["O", 0.5383, 0.8967, 0.0788], ["Ga", 0.9541, 0.2564, 0.5029], ["Ga", 0.2707, 0.0803, 0.783], ["B", 0.1829, 0.2023, 0.5693], ["O", 0.4769, 0.812, 0.2509], ["O", 0.2632, 0.1092, 0.2402], ["O", 0.1053, 0.2592, 0.5123], ["Ga", 0.4889, 0.1682, 0.6335], ["B", 0.4266, 0.946, 0.6329], ["O", 0.4684, 0.4317, 0.0684], ["O", 0.9412, 0.1054, 0.4333], ["Ga", 0.9515, 0.2366, 0.1659], ["Ga", 0.0084, 0.2952, 0.9493], ["Ga", 0.3105, 0.5165, 0.6306], ["N", 0.7188, 0.5209, 0.6333], ["Ga", 0.7209, 0.653, 0.1034], ["Ga", 0.1634, 0.3719, 0.1976], ["B", 0.3263, 0.0165, 0.2564], ["N", 0.7028, 0.3162, 0.5551], ["O", 0.8715, 0.7842, 0.8458], ["O", 0.5337, 0.2676, 0.7408], ["B", 0.4735, 0.5438, 0.0959], ["B", 0.3385, 0.9104, 0.4448], ["N", 0.9157, 0.8331, 0.1576], ["N", 0.376, 0.8786, 0.5437], ["B", 0.3224, 0.861, 0.9256], ["N", 0.5778, 0.3263, 0.2881], ["O", 0.0702, 0.9653, 0.5054], ["O", 0.1016, 0.2262, 0.2507], ["N", 0.3566, 0.6511, 0.6929], ["Ga", 0.1208, 0.6127, 0.3251], ["O", 0.5787, 0.462, 0.4998], ["O", 0.6336, 0.1034, 0.6174], ["N", 0.7122, 0.2064, 0.8249], ["O", 0.6728, 0.7597, 0.0042], ["O", 0.3943, 0.6215, 0.0924], ["Ga", 0.665, 0.9516, 0.6227], ["B", 0.9875, 0.4739, 0.7935], ["Ga", 0.8509, 0.6147, 0.3296], ["O", 0.0325, 0.154, 0.8723], ["O", 0.5881, 0.5686, 0.1416], ["Ga", 0.4981, 0.9821, 0.8234], ["B", 0.3591, 0.2597, 0.4684], ["B", 0.729, 0.8871, 0.4181], ["O", 0.6189, 0.9118, 0.9024], ["B", 0.5614, 0.5703, 0.4721], ["B", 0.9858, 0.724, 0.4952], ["Ga", 0.7757, 0.9043, 0.8762], ["O", 0.3139, 0.7941, 0.8291], ["O", 0.8993, 0.0886, 0.1977], ["Ga", 0.0135, 0.1223, 0.718], ["O", 0.2744, 0.3994, 0.0992], ["Ga", 0.935, 0.975, 0.0932], ["O", 0.6356, 0.8266, 0.4251], ["O", 0.1997, 0.6242, 0.8198], ["O", 0.2967, 0.5242, 0.4804], ["B", 0.0389, 0.0379, 0.4255], ["B", 0.0177, 0.915, 0.5982], ["O", 0.0859, 0.691, 0.4533], ["O", 0.1039, 0.0431, 0.3323], ["N", 0.749, 0.7228, 0.2435], ["B", 0.2889, 0.6904, 0.785], ["B", 0.4735, 0.8931, 0.1733], ["O", 0.8811, 0.243, 0.0188], ["B", 0.8238, 0.8213, 0.2323], ["B", 0.2912, 0.3095, 0.7735], ["N", 0.5253, 0.8881, 0.6807], ["O", 0.5277, 0.13, 0.8844], ["O", 0.572, 0.6506, 0.5588], ["O", 0.9136, 0.3708, 0.4154], ["O", 0.9041, 0.2063, 0.6438], ["O", 0.2893, 0.2248, 0.8413], ["Ga", 0.8586, 0.8032, 0.6855], ["Ga", 0.7445, 0.2177, 0.6706], ["O", 0.7242, 0.7284, 0.658], ["Ga", 0.826, 0.0679, 0.3337], ["O", 0.9066, 0.4678, 0.7108], ["B", 0.1118, 0.626, 0.8954], ["B", 0.3767, 0.3586, 0.0784], ["N", 0.6592, 0.1595, 0.0827], ["Ga", 0.4567, 0.7491, 0.6292], ["Ga", 0.8676, 0.6419, 0.9017], ["O", 0.1606, 0.1443, 0.6677], ["O", 0.7653, 0.9505, 0.5031], ["B", 0.6055, 0.8501, 0.0017], ["O", 0.3697, 0.9664, 0.9042], ["O", 0.7777, 0.9365, 0.7261], ["B", 0.6719, 0.4295, 0.5685], ["B", 0.8391, 0.3853, 0.3297], ["O", 0.2899, 0.1885, 0.5272], ["B", 0.0878, 0.0601, 0.9261], ["Ga", 0.6794, 0.2343, 0.2144], ["B", 0.1545, 0.1281, 0.275], ["O", 0.046, 0.3446, 0.0928], ["O", 0.9957, 0.9744, 0.6929], ["N", 0.29, 0.3847, 0.6962], ["O", 0.832, 0.2976, 0.2487], ["B", 0.5928, 0.207, 0.8182], ["O", 0.4112, 0.9916, 0.187], ["O", 0.8814, 0.6913, 0.4571], ["Ga", 0.5169, 0.1746, 0.0361], ["O", 0.7941, 0.9076, 0.3155], ["O", 0.0626, 0.035, 0.0335], ["O", 0.1624, 0.0063, 0.8609], ["O", 0.3268, 0.3424, 0.4006], ["N", 0.1831, 0.4681, 0.3198], ["Ga", 0.6231, 0.4717, 0.2699], ["O", 0.4714, 0.2292, 0.4903], ["O", 0.7698, 0.5557, 0.8252], ["N", 0.9811, 0.8014, 0.5925], ["B", 0.8003, 0.5128, 0.7254], ["O", 0.8308, 0.0064, 0.9742], ["O", 0.6942, 0.1407, 0.3488], ["B", 0.2657, 0.4446, 0.4019], ["O", 0.8588, 0.6143, 0.0485], ["Ga", 0.252, 0.6915, 0.0838], ["O", 0.5506, 0.5995, 0.3628], ["O", 0.1666, 0.7126, 0.2121], ["Ga", 0.5989, 0.7401, 0.3044], ["O", 0.3024, 0.8278, 0.03], ["N", 0.3985, 0.049, 0.6899], ["N", 0.7717, 0.4835, 0.3168], ["O", 0.3924, 0.2455, 0.0657]]}, "structure_after_r2scan": {"lattice_angstrom": [[11.722, 0.147, 0.047], [0.147, 11.809, -0.081], [0.047, -0.081, 12.108]], "sites_fractional": [["Ga", 0.7637, 0.1597, 0.9705], ["O", 0.3235, 0.9512, 0.3513], ["Ga", 0.6159, 0.2684, 0.4343], ["Ga", 0.0087, 0.6936, 0.1221], ["O", 0.9791, 0.6005, 0.2433], ["O", 0.0345, 0.379, 0.8348], ["B", 0.6796, 0.6407, 0.617], ["O", 0.0083, 0.5808, 0.8408], ["N", 0.113, 0.6566, 0.0031], ["O", 0.5601, 0.9049, 0.0811], ["Ga", 0.9435, 0.2549, 0.5064], ["Ga", 0.2652, 0.1057, 0.7775], ["B", 0.1771, 0.2033, 0.5684], ["O", 0.4738, 0.8036, 0.2301], ["O", 0.2653, 0.1101, 0.244], ["O", 0.0975, 0.2548, 0.5091], ["Ga", 0.4888, 0.1747, 0.6422], ["B", 0.4231, 0.9559, 0.6377], ["O", 0.4721, 0.4116, 0.0675], ["O", 0.9361, 0.1035, 0.4324], ["Ga", 0.9488, 0.2376, 0.1671], ["Ga", 0.0082, 0.2955, 0.9541], ["Ga", 0.3113, 0.5235, 0.6197], ["N", 0.7196, 0.5262, 0.6303], ["Ga", 0.716, 0.6442, 0.1023], ["Ga", 0.1631, 0.3681, 0.2008], ["B", 0.3348, 0.019, 0.2565], ["N", 0.7016, 0.318, 0.5593], ["O", 0.8732, 0.7842, 0.8424], ["O", 0.5306, 0.2708, 0.7519], ["B", 0.4748, 0.5258, 0.0927], ["B", 0.3405, 0.9221, 0.4498], ["N", 0.9105, 0.8311, 0.1514], ["N", 0.3687, 0.8922, 0.5504], ["B", 0.3367, 0.8521, 0.9357], ["N", 0.5708, 0.3269, 0.297], ["O", 0.0723, 0.9714, 0.5114], ["O", 0.0974, 0.2249, 0.2545], ["N", 0.3548, 0.656, 0.6877], ["Ga", 0.1213, 0.6142, 0.319], ["O", 0.5768, 0.467, 0.5009], ["O", 0.6342, 0.1064, 0.6224], ["N", 0.7124, 0.2074, 0.8305], ["O", 0.6585, 0.7396, 0.9986], ["O", 0.3938, 0.6043, 0.0856], ["Ga", 0.667, 0.9527, 0.6219], ["B", 0.9868, 0.4726, 0.7935], ["Ga", 0.8486, 0.6167, 0.3273], ["O", 0.0314, 0.1512, 0.8758], ["O", 0.5884, 0.5531, 0.1403], ["Ga", 0.5011, 0.9791, 0.8246], ["B", 0.3559, 0.2574, 0.475], ["B", 0.7205, 0.8909, 0.4116], ["O", 0.6285, 0.9036, 0.8995], ["B", 0.5595, 0.5754, 0.4706], ["B", 0.9852, 0.7294, 0.4887], ["Ga", 0.7836, 0.9135, 0.8696], ["O", 0.3226, 0.7892, 0.8369], ["O", 0.9023, 0.087, 0.1963], ["Ga", 0.0091, 0.1216, 0.7236], ["O", 0.2748, 0.3926, 0.1029], ["Ga", 0.9363, 0.973, 0.0904], ["O", 0.6209, 0.8389, 0.4135], ["O", 0.2027, 0.6229, 0.8181], ["O", 0.304, 0.5297, 0.4718], ["B", 0.0388, 0.0388, 0.429], ["B", 0.023, 0.9158, 0.601], ["O", 0.0868, 0.6963, 0.4446], ["O", 0.1082, 0.0418, 0.3387], ["N", 0.7446, 0.7216, 0.238], ["B", 0.292, 0.6904, 0.7863], ["B", 0.4812, 0.8929, 0.1642], ["O", 0.8791, 0.2467, 0.0232], ["B", 0.818, 0.8208, 0.2261], ["B", 0.2881, 0.3281, 0.7651], ["N", 0.5246, 0.8936, 0.6796], ["O", 0.5298, 0.1263, 0.8881], ["O", 0.5727, 0.6591, 0.5539], ["O", 0.9092, 0.368, 0.4165], ["O", 0.9001, 0.2026, 0.6465], ["O", 0.2834, 0.25, 0.8387], ["Ga", 0.8624, 0.8021, 0.6846], ["Ga", 0.7403, 0.2212, 0.6772], ["O", 0.7249, 0.7354, 0.653], ["Ga", 0.826, 0.0668, 0.3286], ["O", 0.9094, 0.4696, 0.7079], ["B", 0.1136, 0.623, 0.8937], ["B", 0.3763, 0.3434, 0.0802], ["N", 0.6585, 0.156, 0.0878], ["Ga", 0.4544, 0.7566, 0.6301], ["Ga", 0.8627, 0.6436, 0.9013], ["O", 0.1546, 0.1553, 0.6704], ["O", 0.7608, 0.9464, 0.4989], ["B", 0.6119, 0.8439, 0.9978], ["O", 0.3943, 0.9505, 0.9246], ["O", 0.7838, 0.9424, 0.722], ["B", 0.6713, 0.4339, 0.5685], ["B", 0.8353, 0.3848, 0.332], ["O", 0.286, 0.1826, 0.5276], ["B", 0.0959, 0.06, 0.9287], ["Ga", 0.6708, 0.2322, 0.2182], ["B", 0.1541, 0.1277, 0.2802], ["O", 0.0463, 0.3428, 0.0955], ["O", 0.0095, 0.9704, 0.7005], ["N", 0.2882, 0.3881, 0.6766], ["O", 0.8267, 0.2964, 0.2512], ["B", 0.5914, 0.2076, 0.8263], ["O", 0.4193, 0.9952, 0.1831], ["O", 0.8793, 0.6984, 0.4511], ["Ga", 0.513, 0.1504, 0.0419], ["O", 0.7888, 0.9081, 0.3109], ["O", 0.0673, 0.0268, 0.0307], ["O", 0.1846, 0.0183, 0.8685], ["O", 0.3222, 0.3378, 0.4062], ["N", 0.1847, 0.4677, 0.3192], ["Ga", 0.6187, 0.4704, 0.2738], ["O", 0.4702, 0.2308, 0.5003], ["O", 0.7673, 0.5598, 0.8201], ["N", 0.9827, 0.8039, 0.5882], ["B", 0.8007, 0.5166, 0.7217], ["O", 0.8359, 0.0099, 0.972], ["O", 0.6906, 0.1392, 0.3507], ["B", 0.2682, 0.4456, 0.3999], ["O", 0.8576, 0.6095, 0.0444], ["Ga", 0.2537, 0.6837, 0.082], ["O", 0.5475, 0.6028, 0.3629], ["O", 0.1645, 0.7099, 0.2068], ["Ga", 0.5936, 0.7414, 0.3001], ["O", 0.3096, 0.8186, 0.037], ["N", 0.3977, 0.0574, 0.701], ["N", 0.7682, 0.4856, 0.3203], ["O", 0.3867, 0.2283, 0.0696]]}, "run_times": ["r²SCAN and HSE06 on the channel's crystal in our DFT code (8 atoms): 8 s on 16 vCPUs (Intel Xeon).", "melt, quench and vibrations of the glass with PET-MAD, 6 runs (132 atoms): 2,709 to 4,520 s each on 4 vCPUs (AMD EPYC).", "r²SCAN relaxation of the glass in our DFT code, 6 runs (132 atoms): 322 to 1,411 s each on 16 vCPUs (Intel Xeon).", "levels of the glass in our DFT code, once with HSE06 and twice with dielectric-dependent PBE0, 6 runs (132 atoms): 458 to 920 s each on 16 vCPUs (Intel Xeon).", "melt and quench of the insulator on the channel with PET-MAD, 10 runs (302 atoms): 1,261 to 3,010 s each on 16 vCPUs (AMD EPYC, Intel Xeon).", "r²SCAN relaxation of the stack in our DFT code, 10 runs (398 atoms): 265 to 809 s each on 16 vCPUs (Intel Xeon)."]}